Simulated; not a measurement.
{"material": "amorphous Al₂SiO₅", "defect": "F in place of O", "method": "These results are calculated by density functional theory, in the hybrid HSE06 unless a key names another functional. The film is modelled by 6 periodic cells, with no surface, which were chosen from 8 for a low energy, a wide gap and few dangling bonds. First the learned potential PET-MAD-S 1.6 quenched them from the melt at about 70 K/ps, with springs to keep hot anions from pairing. r²SCAN then aged each by keeping whichever of over 100 local disturbances lowered it, and r²SCAN+rVV10 relaxed it to zero stress. Plain r²SCAN then relaxed its atoms once more. Each site is a random O atom of a cell. The film only relaxes about the defect, and isn't melted or annealed with it, so an impurity that was there during growth may be bonded otherwise. Our plane-wave PAW DFT code relaxed each charge at fixed volume and spin, first in r²SCAN (500 eV) from distorted starts and from the neighbouring charges' structures, and then in HSE06 (450 eV) from the best of those, at the k-point (¼, ¼, ¼), with Γ too for the band edges. Spin–orbit coupling and zero-point motion are left out. Charged cells have Kumagai and Oba's correction, and vertical levels that of Gake et al., both in our own code, with the film's dielectric constants from perturbation theory in r²SCAN, at Γ in one to three of its cells.", "known_error": "In our tests, mostly on vacancies, H and main-group guests in oxides and nitrides, a site's thermodynamic level in HSE06 moved by 0.05 eV in VASP at the same structures (root mean square), by 0.2 in a cell four times as large, and by 0.2 with 60% more starts, which moved a mean of six sites by 0.1. Most hardly moved, and a few by 1 eV or more. Those starts moved HSE06's vertical levels by 0.4 eV, and formation energies in both HSE06 and r²SCAN by 0.2, apart from two sites in Si₃N₄. Where we compared them, HSE06's gaps of such cells lay from about 1.5 eV under measured ones (SiO₂ and AlN) to about 1 over (Nb₂O₅), so whether a level near an edge is in a real film's gap isn't settled.", "check_against_measurements": "In HSE06, eleven vertical levels in amorphous oxides were 0.9 eV from measured absorption, photoemission and detrapping energies (root mean square), which misses our bar of 0.6, though an absorption also has the attraction that these leave out. The error in a change was 1.2 eV, against 2.1 for predicting none. HSE06's thermodynamic levels in two silicate glasses failed against redox potentials in melts: under 80% of pairs were in order, and changes were worse than predicting none. A melt compensates each charge and these cells don't, and the errors follow the defect's charge, by about 1 eV for each unit.", "warnings": ["Some of these results are doubtful; see the notes after them."], "definitions": "A level is the Fermi level at which two relaxed charges are equal in energy, whatever barrier lies between them. A vertical level keeps the atoms of its first charge, and has no attraction between electron and hole. Each method's edges are its own highest filled and lowest empty levels of the same cell with nothing added. They can be tail states, and they and the film's own traps can lie on the miscoordinated atoms that a fast quench leaves. U is the level at which a charge gains an electron less that at which it loses one. It is given only at sites where every carrier is on or beside the defect, so its mean needn't be the difference of the mean levels. A carrier counts as spread if under about half of it lies in a sphere of 15 atoms' volume. So small a cell can't hold a shallow, hydrogen-like state. A state with no unpaired electron is spin-restricted. Each method has its own state of each charge, which is the lowest that it found, except that one with a spread carrier has to be 0.7 eV lower to count, and one with a carrier trapped elsewhere 0.5 eV. Charges that weren't tried can be lower, as the film itself can trap further carriers. A bond is any contact within 0.45 Å of the covalent radii's sum that no third atom bridges at over 80°. Formation energies have the Fermi level at the method's own valence edge, and exchange atoms with F₂ molecules and O₂ molecules. They leave out what the glass itself gained, where undoing the defect shows a gain. An atom's spin or share is that in its Voronoi cell.", "charges_tried": ["+1", "0", "−1"], "site": "6 of 6", "place_angstrom": [1.89, 1.41, 2.39], "bonds_of_the_O_that_was_there_in_r2scan": "Si at 1.55, Al at 1.78 Å", "the_host_cells_atoms_by_number_of_bonds_in_r2scan": {"Al": {"4": 16, "5": 12}, "O": {"2": 30, "3": 40}, "Si": {"4": 14}}, "structure_before_relaxing_made_from_the_r2scan_host": {"lattice_angstrom": [[10.756, -0.027, -0.294], [-0.025, 11.6, -0.233], [-0.302, -0.238, 11.063]], "positions_angstrom": {"Al1": [3.7, 5.44, 9.63], "Al2": [6.23, 11.25, 5.33], "Al3": [1.6, 9.46, 2.93], "Al4": [10.2, 5.68, 7.86], "Al5": [1.47, 8.46, 7.43], "Al6": [0.37, 2.88, 9.09], "Al7": [8.28, 5.24, 5.98], "Al8": [6.31, 8.05, 1.37], "Al9": [2.16, 4.86, 0.36], "Al10": [10.16, 1.67, 4.22], "Al11": [3.55, 9.55, 9.63], "Al12": [0.6, 6.33, 2.18], "Al13": [4.52, 2.44, 5.74], "Al14": [3.62, 1.54, 2.77], "Al15": [4.08, 5.71, 5.46], "Al16": [8.96, 6.62, -0.29], "Al17": [0.92, 7.25, 9.82], "Al18": [1.61, 6.89, 4.69], "Al19": [8.89, 1.44, 1.36], "Al20": [6.4, 11.24, 2.11], "Al21": [2.3, 0.08, 4.79], "Al22": [10.54, 3.34, 0.12], "Al23": [7.59, 9.15, 4.2], "Al24": [10.59, 11.25, 8.12], "Al25": [3.98, 10.25, 1.8], "Al26": [8.38, 6.52, 2.61], "Al27": [1.57, 1.5, 6.78], "Al28": [7.94, 3.71, 8.82], "O29": [10.15, 5.16, 5.93], "O30": [2.06, 5.95, 10.19], "O31": [6.15, 1.55, 5.4], "O32": [7.86, 4.78, 10.47], "O33": [4.34, 1.95, 10.14], "O34": [0.55, 1.34, 8.21], "O35": [8.7, 1.38, 5.02], "O36": [0.85, 1.13, 5.23], "O37": [7.33, 5.46, 1.78], "O38": [0.73, 4.38, 8.18], "O39": [0.91, 10.24, 4.43], "O40": [10.05, 0.82, 2.66], "O41": [5.68, 9.67, 1.6], "O42": [4.01, 2.84, 1.74], "O43": [4.5, 1.97, 7.45], "O44": [2.85, 10.75, 3.15], "O45": [10.93, 9.98, 6.81], "O46": [7.53, 3.79, 5.47], "O47": [6.48, 8.93, 5.52], "O48": [2.91, 9.05, 6.61], "O49": [7.57, 0.45, 1.4], "O50": [0.72, 5.58, 3.87], "O51": [8.55, 4.98, 7.77], "O52": [9.98, 6.33, 9.64], "O53": [4.97, 8.73, 10.13], "O54": [4.62, 10.82, 5.7], "O55": [7.49, 8.03, 2.77], "O56": [8.89, 5.62, 3.96], "O57": [4.78, 0.3, 2.25], "O58": [3.07, 10.34, 0.15], "O59": [0.81, 10.67, 1.45], "O60": [1.17, 3.09, 10.63], "O61": [0.91, 8.56, 0.13], "O62": [3.37, 6.75, 4.04], "O63": [2.13, 3.08, 6.52], "O64": [3.39, 4.72, 8.12], "O65": [10.51, 1.47, 0.44], "O66": [7.72, 6.84, 6.01], "O67": [2.46, 0.01, 6.62], "O68": [9.64, 6.78, 1.37], "O69": [3.65, 4.31, 11.01], "O70": [7.4, 7.72, -0.21], "O71": [4.5, 4.09, 5.25], "O72": [9.25, 9.3, 4.67], "O73": [5.19, 6.23, 9.57], "O74": [7.98, 2.1, 7.43], "O75": [9.51, 3.05, 9.51], "O76": [3.52, 1.48, 4.55], "O77": [8.84, 3.21, 1.08], "O78": [2.42, 6.11, 1.73], "O79": [3.88, 10.71, 8.41], "O80": [5.09, 6.79, 6.32], "O81": [6.61, 7.99, 8.13], "O82": [2.16, 8.56, 9.12], "O83": [0.73, 8.02, 5.75], "O84": [0.52, 7.11, 8.06], "O85": [2.28, 5.75, 6.07], "O86": [10.27, 3.33, 3.86], "O87": [9.01, 0.02, 8.82], "O88": [6.41, 0.77, 9.01], "O89": [6.9, 10.75, 3.74], "O90": [5.02, 6.96, 1.79], "O91": [0.49, 4.81, 1.18], "O92": [7.39, 11.21, 6.59], "O93": [6.25, 3.36, 8.94], "O94": [0.96, 7.85, 3.17], "O95": [6.31, 3.35, 0.64], "O96": [0.62, 10.74, 9.84], "O97": [3.12, 8.65, 2.15], "Si98": [3.58, 10.49, 6.85], "Si99": [-0.05, 9.46, 5.51], "Si100": [6.43, 7.64, 6.51], "Si101": [3.56, 7.09, 2.4], "Si102": [1.43, 10.06, -0.04], "Si103": [7.59, 4.28, 0.76], "Si104": [5.33, 2.02, 8.82], "Si105": [2.13, 4.52, 7.2], "Si106": [0.58, 0.71, 1.92], "Si107": [10.25, 4.82, 4.34], "Si108": [7.6, 2.24, 5.79], "Si109": [7.7, 0.53, 8.07], "Si110": [5.96, 7.61, 9.55], "Si111": [4.73, 3.16, 0.37], "F112": [1.89, 1.41, 2.39]}}, "gap_in_hse06_ev": 5.57, "gap_in_r2scan_ev": 4.43, "levels": [{"charges": "+1/0", "above_valence_edge_in_hse06_ev": 4.45, "below_conduction_edge_in_hse06_ev": 1.12, "above_valence_edge_in_r2scan_ev": 3.49, "notes_on_hse06": ["Here the spin changes on the atoms beside the F, and hardly on the F itself."]}, {"charges": "0/−1", "above_valence_edge_in_hse06_ev": 3.12, "below_conduction_edge_in_hse06_ev": 2.45, "above_valence_edge_in_r2scan_ev": 2.34, "notes_on_hse06": ["Here the spin changes on the atoms beside the F, and hardly on the F itself."]}, {"charges": "+1/−1", "above_valence_edge_in_hse06_ev": 3.78, "below_conduction_edge_in_hse06_ev": 1.79, "above_valence_edge_in_r2scan_ev": 2.92}], "vertical_levels": [{"from_charge": "0", "to_charge": "+1", "above_valence_edge_in_hse06_ev": 0.77, "below_conduction_edge_in_hse06_ev": 4.8}, {"from_charge": "0", "to_charge": "−1", "above_valence_edge_in_hse06_ev": 5.44, "below_conduction_edge_in_hse06_ev": 0.13}, {"from_charge": "−1", "to_charge": "0", "above_valence_edge_in_hse06_ev": 0.42, "below_conduction_edge_in_hse06_ev": 5.15}], "u_by_charge_in_hse06_ev": {"0": -1.33}, "states_in_hse06": [{"charge": "+1", "unpaired_electrons": 0, "lowest_of_the_charges_tried_at_fermi_levels": "below 3.78 eV", "formation_energy_in_hse06_ev": -2.46, "formation_energy_in_r2scan_ev": -1.55, "correction_included_in_hse06_ev": 0.17, "bonds_of_the_added_F": "Si at 1.61, Al at 2.16 Å", "unpaired_electrons_tried_in_either_method": [0], "starts": {"HSE06": 1, "r²SCAN": 9}, "largest_force_ev_per_angstrom": 0.031, "relaxed_positions_of_atoms_that_moved_over_0.15_angstrom": {"Al3": [1.54, 9.55, 2.78], "Al8": [6.36, 7.92, 1.46], "Al11": [3.85, 9.78, 9.53], "Al14": [3.72, 1.26, 2.8], "Al17": [0.76, 7.05, 9.95], "Al20": [6.55, 11.07, 2.08], "Al21": [2.44, 0.02, 4.82], "O29": [10.13, 5.32, 5.94], "O39": [1.15, 10.18, 4.46], "O42": [3.86, 2.52, 1.64], "O44": [2.83, 11.09, 2.9], "O49": [7.65, 0.3, 1.33], "O53": [5.17, 8.87, 10.01], "O54": [4.48, 10.77, 5.41], "O56": [8.89, 5.45, 3.91], "O57": [4.99, 0.2, 2.25], "O58": [3.24, 10.41, 0.06], "O61": [1.04, 8.6, 0.02], "O66": [7.69, 6.81, 5.87], "O73": [5.08, 6.31, 9.71], "O79": [4.21, 10.79, 8.22], "O81": [6.72, 7.79, 8.13], "O82": [2.23, 8.98, 9.14], "O84": [0.58, 7.18, 8.19], "O86": [10.45, 3.31, 4.09], "O92": [7.18, 11.24, 6.62], "Si102": [1.75, 9.91, -0.57], "Si106": [0.4, 0.59, 1.84], "F112": [1.66, 1.52, 2.23]}}, {"charge": "0", "unpaired_electrons": 1, "carriers": "on or beside the defect", "formation_energy_in_hse06_ev": 1.99, "formation_energy_in_r2scan_ev": 1.94, "bonds_of_the_added_F": "Si at 1.74, Al at 1.90 Å", "atoms_with_most_spin": [{"atom": "Si106", "spin": 0.51, "from_the_added_atom_angstrom": 1.7, "bonds": "O at 1.68, O at 1.71, O at 1.73, F at 1.74 Å"}, {"atom": "F112", "spin": 0.11}, {"atom": "O40", "spin": 0.11, "from_the_added_atom_angstrom": 3.4, "bonds": "Si at 1.73, Al at 1.77, Al at 1.82 Å"}], "unpaired_electrons_tried_in_either_method": [1], "starts": {"HSE06": 1, "r²SCAN": 12}, "largest_force_ev_per_angstrom": 0.035, "relaxed_positions_of_atoms_that_moved_over_0.15_angstrom": {"Al14": [3.72, 1.44, 2.71], "Al21": [2.17, 0.14, 4.72], "O35": [8.57, 1.46, 4.96], "O36": [0.72, 1.12, 5.33], "O44": [2.81, 10.88, 3.04], "O65": [10.61, 1.53, 0.62], "O76": [3.4, 1.53, 4.44], "Si106": [0.67, 0.7, 2.12], "F112": [2.25, 1.16, 1.54]}}, {"charge": "−1", "unpaired_electrons": 0, "carriers": "on or beside the defect", "lowest_of_the_charges_tried_at_fermi_levels": "above 3.78 eV", "formation_energy_in_hse06_ev": 5.11, "formation_energy_in_r2scan_ev": 4.28, "correction_included_in_hse06_ev": 0.24, "bonds_of_the_added_F": "Si at 1.82, Al at 1.91 Å", "shortest_new_or_shortened_unbridged_contacts_between_the_films_cations": ["Al14–Si106 at 2.68 Å"], "unpaired_electrons_tried_in_either_method": [0, 2], "starts": {"HSE06": 1, "r²SCAN": 25}, "largest_force_ev_per_angstrom": 0.031, "relaxed_positions_of_atoms_that_moved_over_0.15_angstrom": {"Al12": [0.57, 6.47, 2.12], "Al14": [3.49, 1.31, 2.7], "Al19": [9.07, 1.35, 1.32], "Al22": [10.64, 3.38, 0.25], "O29": [10.1, 5.41, 5.98], "O35": [8.61, 1.4, 4.84], "O40": [10.27, 1.01, 2.66], "O42": [3.86, 2.64, 1.63], "O44": [2.85, 10.93, 3.08], "O49": [7.73, 0.37, 1.43], "O86": [10.4, 3.39, 4.31], "O91": [0.41, 5.1, 0.95], "Si106": [0.91, 1.18, 1.96], "F112": [0.84, 2.99, 2.14]}}], "notes_on_the_results": {"warnings": ["HSE06 often shares a hole between two O in silica, as at five of our six sites of Al there, where spin resonance finds it on one."]}}